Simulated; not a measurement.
{"formula": "Cu5Ga3", "space_group": "Cmmm", "property": "optical response and colour of a metal", "method": {"name": "r²SCAN", "program": "dft", "known_error": "In our tests on 21 metals, its reflectance near 633 nm missed the measured one by 4 percentage points in the median, but by 19 to 28 in copper, TiN and AuAl₂, and in an earlier test by 38 in VN."}, "notes": ["The spectrum is that of independent particles, without local fields or spin–orbit coupling. The free electrons' damping isn't calculated, but taken as 0.1 eV. The transitions between bands are smeared by 0.1 eV, and their lifetimes, which would smooth peaks and dips, are left out.", "A reflectance is a flat surface's at normal incidence, and the colour is that of its mirror reflection in daylight. They and ε are means over polarisations. The film is free-standing and has that mean ε, and the sunlight is AM1.5G. The sphere is far smaller than the wavelength, and a value for a range is a mean over photon energy.", "r²SCAN puts the filled d bands of Cu too high, so any transitions from them begin too low, in a true metal by some tenths of an eV.", "The lowest plasmon is taken as the first energy at which ε₁ rises through zero with an ε₂ under 2, or under 5 if that zero is sharp. The strongest peak of energy loss can lie far higher. Over 8 eV ε₁ often grazes zero, so the plasmon can be many eV wide, and another zero could have counted. Its energy hasn't been tested against measurement."], "values": {"unscreened_plasma_energy_of_free_electrons_eV": 8.21, "least_unscreened_plasma_energy_over_polarisations_eV": 7.87, "polarisation_of_plasmon_and_onset": "none, as they are those of the mean ε", "lowest_plasmon_eV": 15.51, "interband_onset_eV": null, "reflectance_percent": {"450 nm": 64, "550 nm": 77, "633 nm": 78, "650 nm": 78}, "permittivity_at_633_nm": {"ε1": -21, "ε2": 18}, "interband_ε2": {"0.5 eV": 52, "0.75 eV": 33, "1 eV": 27, "1.25 eV": 30, "1.5 eV": 26, "2 eV": 16, "3 eV": 8.6, "5 eV": 8.6}, "plasmonic_quality_−ε1/ε2_at_633_nm": 1.2, "colour_CIELAB": {"L*": 90, "a*": -3, "b*": 10, "C*": 10}, "sunlight_absorbed_by_an_opaque_piece_percent": 22, "daylight_through_a_10_nm_film_percent": 25, "width_of_hyperbolic_range_eV": 0.0, "absorption_of_a_small_sphere_in_water_um2_per_um3": {"400 to 700 nm": 17, "700 to 1350 nm": 2.6}, "mean_interband_ε2_from_800_to_2500_nm": 32}, "structure": {"cell": {"a": 7.175, "b": 7.525, "c": 3.753}, "sites": [["Cu", "2a", 0, 0, 0], ["Cu", "4e", 0.25, 0.25, 0], ["Cu", "4h", 0.26, 0, 0.5], ["Ga", "2b", 0.5, 0, 0], ["Ga", "4j", 0, 0.2303, 0.5]], "relaxed_in": "r²SCAN", "starting_structure": "a calculated one from the Alexandria database"}, "ground_state": {"method": "r²SCAN", "program": "dft", "energy_above_hull_meV_per_atom": 57, "magnetic_order": "none"}, "notes_on_the_results": {"notes": ["The free electrons' plasma energy is 8.21 eV (8.4 along a, 7.9 along b and 8.3 along c). With the transitions between bands, the lowest plasmon lies at 15.51 eV, where the mean ε₁ rises through zero and ε₂, with the free electrons' part, is 0.80.", "Up to 8 eV, the mean ε₂ of the transitions between bands has a local peak of 8.6 at 5.0 eV. It is already over 1 at 0.3 eV, the lowest energy that is looked at, so no onset is given. A clear window, in which it stays under 1 just above the plasmon, is looked for only where the plasmon lies under 5 eV.", "At 633 nm, depending on the polarisation, it reflects 79% along a, 77% along b and 77% along c, a contrast of 2 points.", "The absorption of a small sphere of it in water has no strong, clear peak between 0.5 and 5 eV, but rises to 60 μm² per μm³ by 5 eV. The sphere's plasmon needs ε₁ near −3.5 and a small ε₂."]}, "run_times": {"this_property": ["r²SCAN single point with independent-particle optics (8 atoms, 600 k-points, 150-point k-mesh for the optics, 101 bands, k·p interpolation between the k-points): 96 s on 4 vCPUs (Intel Xeon)."]}}